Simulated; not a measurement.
{"formula": "Cr2Rh6Pd", "space_group": "C2/m", "property": "magnetic ordering temperature, exchange couplings and magnons", "method": {"name": "r²SCAN linear response, with a classical Monte Carlo", "program": "The DFT code and UppASD 6.0.2"}, "notes": ["The spins are turned slightly, with all the electrons free to relax, and the energy is mapped on E = −Σ J e·e over pairs of unit vectors, so a positive J favours parallel spins.", "The Curie–Weiss temperature is much rougher than an ordering temperature, and can have the wrong sign where couplings compete.", "A coupling's neighbours are the number of such pairs that an atom of its first site has, on average.", "An element's sites are numbered as they come in the structure.", "The remaining notes are on the crystal's structure and ground state.", "r²SCAN puts the magnetic metals Cr, Fe and Co too low in energy beside many of their compounds, so one that has been made can seem unstable, most of all where that element is among its competing phases.", "r²SCAN can give a metal moments that are too large, or that the real one lacks, and can choose the wrong order."], "caution": "Some of these results are doubtful; see the notes after them.", "values": {"curie_temperature_K": 432, "mean_field_temperature_K": 492, "curie_weiss_temperature_K": 492, "model_keeps_the_order": true, "magnon_bandwidth_meV": 149, "mean_spins_by_hirshfeld_partitioning_μB": {"Cr": 2.89}, "chief_couplings": [{"pair": "Cr–Cr", "distance_Å": 3.81, "neighbours": 2, "J_meV": -0.22}, {"pair": "Cr–Cr", "distance_Å": 3.86, "neighbours": 1, "J_meV": 3.9}, {"pair": "Cr–Cr", "distance_Å": 4.66, "neighbours": 6, "J_meV": -3.2}, {"pair": "Cr–Cr", "distance_Å": 4.66, "neighbours": 2, "J_meV": 0.2}, {"pair": "Cr–Cr", "distance_Å": 5.43, "neighbours": 2, "J_meV": 16.8}, {"pair": "Cr–Cr", "distance_Å": 7.1, "neighbours": 2, "J_meV": 9.4}, {"pair": "Cr–Cr", "distance_Å": 7.13, "neighbours": 2, "J_meV": 13.5}, {"pair": "Cr–Cr", "distance_Å": 7.13, "neighbours": 8, "J_meV": 2.8}, {"pair": "Cr–Cr", "distance_Å": 8.1, "neighbours": 2, "J_meV": 4.5}, {"pair": "Cr–Cr", "distance_Å": 8.1, "neighbours": 4, "J_meV": 1.0}, {"pair": "Cr–Cr", "distance_Å": 10.82, "neighbours": 1, "J_meV": -4.8}]}, "structure": {"cell": {"a": 8.506, "b": 3.814, "c": 8.091, "beta": 108.23}, "sites": [["Cr", "4i", 0.3306, 0, 0.7761], ["Rh", "4i", 0, 0, 0.6635], ["Rh", "4i", 0.3308, 0, 0.4419], ["Rh", "4i", 0.3329, 0, 0.1133], ["Pd", "2a", 0, 0, 0]], "relaxed_in": "r²SCAN", "starting_structure": "a calculated one from the Alexandria database"}, "ground_state": {"method": "r²SCAN", "program": "dft", "energy_above_hull_meV_per_atom": 69, "magnetic_order": "ferrimagnetic"}, "notes_on_the_results": {"notes": ["In this calculation it is a metal. The moments on Rh1 (0.47 μB), Rh2 (0.44 μB), Rh3 (0.52 μB) and Pd (0.14 μB) count as induced, and not as spins. Induced moments are by Hirshfeld's partitioning. The spins of Cr are given the atoms' own moments, by Hirshfeld's partitioning, since the DFT code's figure for the moment that turns with each is much smaller, or of the other sign. The magnons depend on that choice, and are rough.", "All of one atom's couplings add up to: Cr +127 meV. The model fades them out between 12 and 24 Å, and each sum is of the faded ones, though the chief couplings are given whole.", "In the model this order is stable against every small turn, so no spiral, canting or other order lies lower.", "Couplings that oppose this order cancel 30% of those that favour it. The Monte Carlo's figure is sensitive to errors in that share.", "The magnons are from linear spin-wave theory without anisotropy, and the stiffness D of ħω = Dq² is 1470 meV Å², the geometric mean of three principal values that run from 780 to 2200. That is an exchange stiffness A of 13 pJ/m. The stiffness is for the crystal's own net moment, which is 0.48 times the sum of the model's spins. With the two so far apart, neither stiffness is given as a value. The higher magnons would be broadened by the electrons' spin flips.", "The response is on a k-mesh of 800 points, with a smearing of 0.1 eV.", "A metal's distant couplings converge slowly. In our test on 142 metals of up to 16 atoms, by the force theorem, a k-mesh 1.5 times as fine, with the couplings faded out by 36 Å, changed the mean-field temperature by a median 1%. It changed those stiffnesses and magnon speeds that we would give as values by a median 3%, and one in ten by over 14%, and it reversed the order's stability against small turns in 9 of the metals."]}, "run_times": {"this_property": ["r²SCAN single point (9 atoms, 128 k-points, spin-polarised, light settings): 23 s on 4 vCPUs (Intel Xeon).", "r²SCAN single point with exchange couplings (9 atoms, 800 k-points, spin-polarised): 9.4 min on 16 vCPUs (Intel Xeon).", "UppASD, classical Heisenberg Monte Carlo temperature scan with the model's ground state and spin waves (2 spins and 922 couplings per cell, supercells of some thousands of spins): 6.8 min on 2 vCPUs (AMD EPYC).", "Together these used 2.8 vCPU-hours."]}}